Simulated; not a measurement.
{"material": "amorphous Al₇₇Ti₂₃ oxide", "family": "amorphous high-κ oxides", "design": {"base": "Al", "second": "Ti", "second_percent": 23, "third": null, "third_percent": 0, "fourth": null, "fourth_percent": 0, "nitrogen": 0}, "nominal_atomic_percent": {"Al": 29.45, "O": 61.76, "Ti": 8.8}, "method": "One cell of this glass, which learned potentials quenched from the melt and DFT then relaxed. One cell's values scatter about the glass's. Springs kept the hot anions from pairing. So fast a quench leaves more disorder than a real glass has, and the composition may really crystallise or unmix. VASP then calculated the cells in r²SCAN+rVV10 at one k-point, without spin. A cell counts as relaxed if no force is over 0.15 eV/Å. A learned potential proposes how the ions follow a strain or a field, and directions in which it slides are pinned. That can leave one cell's modulus a fifth too high. The moduli are Voigt's averages, an upper bound. Neighbours are counted within 1.32 times the cation's usual distance to its three nearest anions, and their means are over the cations. The mean bond length averages each kind of bond's median. The formation energy is from the elements' crystals and molecules, whose runs had their own cutoff and k-meshes, with no correction. The electrons' responses are plain r²SCAN's. The spectrum is of independent electrons on a finer mesh, with the empty bands raised by HSE06's shift. Tauc's line is fitted where α is 30,000 to 200,000 per cm, and no gap is given where it ends well below the cells' lowest transitions. The index is at 633 nm, from ε∞ in a finite field, with that spectrum's dispersion.", "check_against_measurements": {"summary": "Against measurements on dense films and bulk glasses of oxides and oxynitrides, this method's mean error, and its root-mean-square error in a change, were: density 1% low and 5% (45 cases); Young's modulus 18% low and 21% (29 cases); index 1% high and 3% (34 cases); dielectric constant κ 3% low and 37% (76 cases); Tauc gap 13% low and 23% (31 cases, and 1 with no value). Over amorphous materials of all sorts, they were 1% high and 2% for 50 bond lengths, and 1% high and 13% for 53 coordination numbers. No formation energy or thermal conductivity was compared.", "properties": {"density": {"bar": "met", "least_change_taken_as_resolved": "12%"}, "Young's modulus": {"bar": "missed, with an error in a change of 21% (23% among films), against a bar of 11% and 64% for predicting no change", "least_change_taken_as_resolved": "26%"}, "refractive index": {"bar": "missed, with an error in a change of 4.1% among films, against a bar of 3.5% and 19% for predicting no change", "least_change_taken_as_resolved": "7%"}, "dielectric constant κ": {"bar": "missed, with an error in a change of 37% (45% among films), against a bar of 15% and 90% for predicting no change", "least_change_taken_as_resolved": "57%"}, "Tauc gap": {"bar": "missed, with an error in a change of 23%, against a bar of 9% and 39% for predicting no change", "least_change_taken_as_resolved": "26%"}, "mean bond length": {"bar": "missed, with an error in a change of 2.7% among films, against a bar of 2% and 22% for predicting no change", "least_change_taken_as_resolved": "4%"}, "mean coordination number": {"bar": "missed, with an error in a change of 13% (15% among films), against a bar of 10% and 69% for predicting no change", "least_change_taken_as_resolved": "17%"}}}, "atoms_in_the_cell": {"Al": 30, "O": 63, "Ti": 9}, "density_g_per_cm3": 3.36, "youngs_modulus_gpa": 136.363, "mean_coordination": 4.897, "mean_bond_length_angstrom": 1.843, "formation_energy_ev_per_atom": -3.226, "static_dielectric_constant": 12.672, "refractive_index": 1.858, "tauc_gap_ev": 4.13, "bulk_modulus_gpa": 122.468, "shear_modulus_gpa": 51.872, "electronic_dielectric_constant": 3.349, "hse06_gap_between_levels_at_gamma_ev": 4.103, "failures": [], "structure_from_the_learned_potential": {"cubic_cell_side_angstrom": 10.373, "positions_angstrom": {"Al": [[3.689, 7.083, 1.289], [1.155, 7.526, 4.497], [7.699, 8.695, 7.711], [0.656, 8.533, 1.334], [3.718, 5.949, 4.284], [10.183, 2.847, 2.667], [1.885, 3.242, 5.424], [6.276, 6.982, 2.552], [0.665, 0.752, 9.379], [9.011, 5.678, 4.162], [3.164, 1.304, 7.886], [8.29, 4.654, 1.473], [0.407, 4.423, 8.195], [3.217, 8.852, 5.822], [8.418, 9.716, 0.041], [6.697, 3.343, 5.036], [4.825, 9.632, 3.134], [7.361, 8.066, 4.734], [5.096, 9.769, 7.747], [7.245, 4.194, 8.091], [9.561, 6.772, 9.677], [5.618, 8.823, 10.319], [6.641, 6.283, 10.232], [7.932, 0.494, 5.824], [9.534, 3.324, 5.879], [6.123, 1.552, 9.763], [8.946, 2.171, 8.495], [1.63, 3.014, 10.278], [7.012, 1.884, 2.72], [4.345, 3.894, 6.431]], "O": [[6.712, 10.162, 6.911], [5.003, 2.568, 5.301], [0.247, 3.199, 4.355], [4.733, 6.756, 10.21], [4.703, 4.002, 10.06], [2.685, 5.68, 0.75], [4.617, 9.019, 1.482], [8.277, 4.313, 5.042], [2.831, 0.612, 2.049], [6.568, 5.267, 1.479], [0.789, 8.879, 3.169], [0.146, 2.698, 9.27], [0.19, 0.459, 4.742], [8.952, 3.947, 7.716], [1.391, 8.804, 5.931], [5.387, 0.915, 3.184], [8.408, 5.549, 10.32], [6.159, 8.425, 8.628], [0.718, 3.872, 6.577], [9.243, 0.619, 9.444], [0.223, 1.112, 2.429], [4.895, 1.234, 8.559], [8.271, 9.554, 4.552], [7.93, 0.478, 2.225], [8.659, 8.267, 9.285], [2.407, 8.246, 1.24], [3.377, 9.655, 4.172], [1.745, 6.141, 3.202], [7.269, 7.487, 6.4], [2.385, 1.467, 9.825], [0.209, 6.906, 0.776], [1.286, 0.668, 7.724], [1.087, 9.739, 0.012], [0.959, 3.582, 1.433], [6.758, 7.724, 0.939], [6.605, 5.759, 8.54], [6.22, 3.919, 6.716], [0.152, 6.081, 8.487], [5.941, 8.413, 3.709], [3.207, 4.373, 4.957], [9.124, 9.499, 6.959], [9.606, 5.154, 2.551], [2.043, 4.282, 9.147], [4.584, 8.139, 6.762], [4.542, 6.359, 2.687], [8.469, 2.993, 2.055], [4.112, 5.352, 7.608], [2.493, 1.818, 4.436], [7.533, 1.789, 4.617], [3.623, 10.306, 6.838], [6.735, 10.297, 10.233], [3.028, 2.793, 6.961], [4.056, 9.478, 9.493], [6.034, 2.258, 1.042], [7.648, 6.678, 3.638], [6.068, 3.433, 3.283], [9.342, 9.099, 1.433], [9.069, 1.697, 6.705], [10.057, 6.761, 4.93], [7.318, 2.658, 9.055], [3.678, 3.368, 2.299], [5.24, 5.927, 5.307], [2.865, 7.27, 4.994]], "Ti": [[1.81, 0.285, 3.535], [5.205, 3.814, 1.521], [9.322, 10.162, 3.035], [2.953, 9.934, 0.492], [4.21, 2.249, 3.732], [3.64, 5.243, 9.398], [5.565, 6.633, 6.926], [0.303, 10.155, 6.423], [1.082, 5.527, 1.725]]}}, "structure_relaxed_by_dft": {"cubic_cell_side_angstrom": 10.357, "positions_angstrom": {"Al": [[3.682, 7.059, 1.294], [1.16, 7.523, 4.483], [7.691, 8.697, 7.745], [0.676, 8.513, 1.343], [3.736, 5.963, 4.301], [10.194, 2.833, 2.654], [1.885, 3.264, 5.424], [6.276, 6.949, 2.549], [0.651, 0.758, 9.406], [9.011, 5.654, 4.163], [3.135, 1.311, 7.883], [8.281, 4.645, 1.466], [0.378, 4.447, 8.179], [3.223, 8.875, 5.799], [8.351, 9.792, 0.205], [6.686, 3.299, 4.989], [4.841, 9.59, 3.124], [7.351, 8.025, 4.735], [5.071, 9.766, 7.741], [7.215, 4.168, 8.052], [9.533, 6.81, 9.667], [5.597, 8.793, 10.294], [6.639, 6.279, 10.208], [7.923, 0.48, 5.815], [9.519, 3.302, 5.873], [6.086, 1.555, 9.737], [8.925, 2.166, 8.503], [1.634, 3.036, 10.249], [7.045, 1.845, 2.655], [4.335, 3.882, 6.406]], "O": [[6.702, 10.157, 6.925], [4.962, 2.568, 5.212], [0.246, 3.208, 4.341], [4.729, 6.735, 10.2], [4.684, 3.969, 10.055], [2.687, 5.66, 0.754], [4.609, 9.003, 1.473], [8.261, 4.284, 5.026], [2.856, 0.639, 2.077], [6.553, 5.25, 1.463], [0.8, 8.884, 3.179], [0.141, 2.703, 9.271], [0.135, 0.465, 4.727], [8.928, 3.929, 7.703], [1.392, 8.852, 5.874], [5.453, 0.867, 3.129], [8.406, 5.566, 10.318], [6.13, 8.373, 8.613], [0.709, 3.851, 6.582], [9.215, 0.633, 9.491], [0.241, 1.095, 2.427], [4.858, 1.238, 8.548], [8.229, 9.535, 4.514], [7.97, 0.447, 2.058], [8.629, 8.316, 9.328], [2.419, 8.244, 1.267], [3.414, 9.704, 4.171], [1.73, 6.164, 3.19], [7.263, 7.492, 6.412], [2.385, 1.482, 9.819], [0.237, 6.898, 0.757], [1.271, 0.662, 7.747], [1.095, 9.748, 0.067], [0.972, 3.573, 1.432], [6.739, 7.716, 0.948], [6.598, 5.734, 8.522], [6.2, 3.844, 6.679], [0.114, 6.109, 8.456], [5.934, 8.373, 3.709], [3.175, 4.432, 4.994], [9.1, 9.468, 6.92], [9.595, 5.154, 2.542], [2.024, 4.306, 9.116], [4.57, 8.15, 6.749], [4.537, 6.34, 2.692], [8.49, 2.978, 2.026], [4.129, 5.335, 7.601], [2.458, 1.83, 4.432], [7.546, 1.747, 4.57], [3.602, 10.312, 6.825], [6.668, 10.281, 10.185], [3.024, 2.785, 6.938], [4.03, 9.448, 9.474], [6.037, 2.24, 1.03], [7.641, 6.643, 3.638], [6.118, 3.399, 3.228], [9.345, 9.026, 1.488], [9.059, 1.673, 6.706], [10.045, 6.759, 4.925], [7.287, 2.649, 9.033], [3.682, 3.325, 2.323], [5.26, 5.933, 5.315], [2.879, 7.306, 4.958]], "Ti": [[1.788, 0.305, 3.555], [5.207, 3.794, 1.53], [9.324, 10.119, 3.047], [2.966, 9.936, 0.513], [4.191, 2.127, 3.668], [3.638, 5.235, 9.388], [5.557, 6.648, 6.939], [0.286, 10.164, 6.429], [1.069, 5.522, 1.726]]}}, "run_times": ["melt and quench on the learned potential PET-MAD-S 1.6 (with VASP's single points, to correct its pressure), 6 runs (102 atoms): 6,067 to 7,527 s each on 4 vCPUs (AMD EPYC).", "r²SCAN+rVV10 relaxation in VASP, 6 runs (102 atoms): 240 to 584 s each on 16 vCPUs (AMD EPYC, Intel Xeon).", "r²SCAN response to a field in VASP, 4 runs (102 atoms): 639 to 1,443 s each on 16 vCPUs (AMD EPYC, Intel Xeon).", "r²SCAN+rVV10 force constants in VASP, 4 runs (102 atoms): 513 to 810 s each on 16 vCPUs (AMD EPYC).", "r²SCAN+rVV10 elastic constants in VASP, 6 runs (102 atoms): 678 to 1,417 s each on 16 vCPUs (AMD EPYC).", "HSE06 levels in VASP, 4 runs (102 atoms): 113 to 257 s each on 16 vCPUs (AMD EPYC).", "r²SCAN optical spectrum in VASP, 4 runs (102 atoms): 263 to 619 s each on 16 vCPUs (AMD EPYC, Intel Xeon)."]}